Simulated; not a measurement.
{"formula": "ZrTiPdAg", "space_group": "P4mm", "property": "magnetic moments under pressure", "method": {"name": "r²SCAN, from cells of slightly less and more volume with the shape and atoms relaxed, at 0 K", "program": "dft", "known_error": "In our tests of r²SCAN on three strongly magnetic metals, the net moment's fall with pressure was within 12% of the measured one in two of them, but three times too small in YFe₂, and in 29 crystals whose d ln m/d ln V was 1 or more, another meta-GGA found no magnetic order in half, and typically differed by a factor of two in the rest."}, "caution": "The crystal's structure or ground state is in some doubt; see the notes after the results.", "values": {"log_moment_slope_with_log_volume": 7.15, "hydrostatic_bulk_modulus_GPa": 124}, "structure": {"cell": {"a": 3.35, "c": 6.332}, "sites": [["Zr", "1a", 0, 0, 0], ["Ti", "1b", 0.5, 0.5, 0.2894], ["Pd", "1b", 0.5, 0.5, 0.7665], ["Ag", "1a", 0, 0, 0.5165]], "relaxed_in": "r²SCAN", "starting_structure": "a calculated one from the Alexandria database"}, "ground_state": {"method": "r²SCAN", "program": "dft", "energy_above_hull_meV_per_atom": 42, "magnetic_order": "antiferromagnetic"}, "notes_on_the_results": {"notes": ["With 2% less and more volume (steps of 0.02 in ln V), and the shape and atoms relaxed, in the same magnetic order, the pressure changes by +2.60 and −2.37 GPa, which is a bulk modulus of 124 GPa. Each 1% of volume changes a by 0.33% and c by 0.34%.", "The integral of the spin density's size, which is 0.24 μB per atom, changes by −15.16% when squeezed and by +13.44% when stretched, so d ln m/d ln V is 7.15.", "The remaining notes are on the crystal's structure and ground state.", "Only some starts reach its moments, and DFT often gives such a metal moments that the real one lacks, so this one's may not be real."]}, "run_times": {"this_property": ["r²SCAN relaxation in a fixed cell, 5 runs (8 atoms, 800 k-points, spin-polarised): from 40 s (1 step) to 72 s (4 steps) on 16 vCPUs (Intel Xeon), summing to 4.6 min."]}}